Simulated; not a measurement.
{"material": "amorphous Hf₆₃La₃₇ oxide", "nominal_atomic_percent": {"Hf": 22.38, "La": 13.14, "O": 64.48}, "how_its_cells_were_made": "The learned potential PET-MAD-S 1.6 cooled 6 melts of about 101 atoms (starting temperature 4300 to 4500 K) at 96 to 99 K/ps, with its pressure corrected to DFT's, to 45% of their starting temperature, and then to 300 K in a few ps. VASP, in r²SCAN+rVV10 without spin, then relaxed each glass's atoms and volume at 0 K. Springs kept the hot anions from pairing. So fast a quench leaves more disorder than a real glass has, and the composition may really crystallise or unmix.", "cell": "Number 3 of 6. One cell's values scatter about the glass's.", "atoms_in_the_cell": {"Hf": 22, "La": 14, "O": 65}, "structure": {"method": "A learned potential's quench, last relaxed in r²SCAN+rVV10 by our DFT code.", "cubic_cell_side_angstrom": 11.269, "positions_angstrom": {"Hf": [[2.13, 10.12, 7.35], [6.96, 7.93, 5.59], [10.13, 5.55, 7.29], [8.33, 3.74, 9.64], [9.15, 5.82, 4.02], [3.32, 5.77, 2.27], [2.14, 2.98, 0.82], [3.92, 7.11, 6.54], [9.91, 8.53, 0.47], [0.13, 5.41, 1.8], [4.94, 9.14, 3.26], [10.11, 9.59, 6.93], [3.61, 1.24, 9.43], [2.55, 8.6, 1.02], [4.29, 0.94, 6.42], [8.9, 9.8, 3.63], [7.04, 6.54, 0.82], [0.26, 10.9, 1.44], [3.85, 0.26, 1.37], [0.62, 4.11, 9.41], [5.93, 2.59, 0.18], [6.05, 4.86, 3.49]], "La": [[11.18, 0.64, 9.52], [7.41, 10.85, 0.28], [2.17, 4.17, 5.49], [1.08, 8.12, 4.17], [1.76, 0.75, 4.22], [4.15, 5.49, 9.83], [9.77, 2.14, 5.89], [6.44, 1.38, 3.69], [7.81, 7.48, 9.0], [0.75, 7.56, 9.41], [4.69, 9.17, 9.73], [9.53, 2.24, 1.97], [7.15, 0.29, 8.06], [6.25, 4.19, 6.97]], "O": [[10.18, 2.85, 9.42], [5.75, 0.91, 10.03], [4.21, 10.86, 8.1], [7.71, 5.8, 2.6], [0.41, 4.25, 7.32], [2.05, 2.68, 9.87], [7.96, 2.25, 11.18], [5.78, 0.84, 1.42], [6.15, 0.59, 5.96], [2.07, 10.3, 2.19], [4.63, 9.44, 1.2], [8.07, 5.38, 10.89], [6.2, 3.42, 2.05], [3.15, 10.83, 10.79], [1.94, 0.68, 8.17], [3.49, 4.58, 0.61], [6.94, 9.69, 9.56], [0.67, 9.76, 5.84], [9.86, 10.79, 0.19], [9.57, 0.1, 7.85], [11.07, 6.35, 3.69], [8.23, 5.22, 8.06], [8.13, 11.24, 2.49], [1.8, 4.33, 2.57], [3.41, 2.2, 5.19], [7.75, 2.6, 7.99], [4.05, 5.24, 7.17], [7.92, 8.37, 0.91], [4.92, 8.13, 5.08], [0.73, 9.11, 0.2], [6.87, 9.25, 3.9], [3.11, 7.67, 10.66], [6.07, 3.89, 9.91], [5.3, 6.23, 1.88], [3.0, 8.32, 7.88], [0.42, 9.74, 8.39], [5.9, 7.32, 7.34], [7.01, 5.97, 5.08], [4.1, 5.09, 3.97], [8.61, 2.19, 4.03], [4.48, 2.27, 7.91], [1.96, 5.57, 9.3], [2.26, 6.69, 5.49], [10.52, 5.63, 9.28], [3.08, 10.72, 5.71], [4.43, 10.99, 3.4], [8.11, 8.93, 6.98], [9.47, 10.66, 5.27], [0.57, 2.45, 5.16], [3.32, 7.92, 2.91], [2.71, 1.67, 2.27], [0.63, 1.36, 0.52], [10.55, 7.46, 7.1], [10.93, 0.6, 3.01], [9.74, 8.45, 9.79], [5.9, 7.08, 10.44], [0.47, 4.11, 0.27], [10.43, 6.7, 0.67], [9.89, 4.38, 2.63], [8.9, 7.83, 4.54], [3.91, 2.03, 0.1], [9.44, 4.65, 5.6], [1.65, 6.86, 1.64], [10.46, 9.22, 2.47], [6.18, 3.42, 4.86]]}}, "density": {"method": "The volume that VASP's r²SCAN+rVV10 gave after the learned potential's quench.", "known_error": "It was 4% from the measured density (root mean square) in 45 oxide glasses and dense films.", "g_per_cm3": 8.02}, "thermal_conductivity": {"method": "Calculated by the harmonic theory of Allen and Feldman, in r²SCAN+rVV10 without spin, by our plane-wave PAW DFT code. That relaxed the cell's atoms again at its volume, to 0.003 eV/Å, and found its force constants by perturbation theory, at 500 eV and Γ. They were interpolated to 4×4×4 wavevectors, with the long-ranged forces of the Born charges. A mode's diffusivity sums its couplings to the others by the heat flux, and we gave that sum's delta function a Gaussian's standard deviation of 0.96 meV, which is four spacings of the lower half of the modes. The modes have Bose–Einstein statistics, and the structure is frozen at every temperature. Anharmonicity, the long free paths of sound waves, any electrons' heat and a film's interfaces are left out.", "known_error": "It usually reads low, and it failed its check on films. For about 55 bulk oxide glasses at room temperature, it gave a median 0.8 of the measured value, and 0.65 to 1.1 for eight in ten. About a quarter of those were measured as diffusivities, which we multiplied by our own heat capacities. For 19 oxide and nitride films the median was 0.8 too, but that range was 0.5 to 1.6, and it predicted the changes between one laboratory's films no better than assuming none. In–Zn and In–Ga–Zn oxides read 0.45 to 0.75, and no oxide of Hf or Zr could be checked. Other temperatures are nearly unchecked, and the cold values can be much lower still, as Si₃N₄'s was at 100 K.", "at_300_k_w_per_m_k": 0.778, "along_x_y_and_z_at_300_k_w_per_m_k": [0.817, 0.76, 0.758], "by_temperature_w_per_m_k": {"100 K": 0.424, "150 K": 0.561, "200 K": 0.66, "250 K": 0.73, "300 K": 0.778, "400 K": 0.837, "500 K": 0.87, "600 K": 0.889}}, "dielectric_response": {"method": "Perturbation theory in r²SCAN+rVV10 by our DFT code, on a shifted 2×2×2 mesh, with the ions' part from the harmonic modes at Γ. One soft mode can dominate that part in a cell.", "known_error": "These weren't themselves checked against measurements. In 356 oxide cells both constants were a median 2% above those of a method in VASP, whose static constant erred by about 25% against measured oxides. That one was 1.6 to 1.8 times too high for five of nine films with much La or Zr, and only 0.4 to 0.6 of the four highest measured constants, those of Nb₂O₅, SrTa₂O₆, LaLuO₃ and a bismuth borate.", "electronic_dielectric_constant": 4.24, "static_dielectric_constant": 22.1, "mean_born_charges_e": {"Hf": 4.72, "La": 4.26, "O": -2.51}}, "run_times": ["r²SCAN+rVV10 relaxation, perturbation theory with a field and Allen–Feldman sums in our DFT code (101 atoms): 990 s on 16 vCPUs (AMD EPYC)."]}